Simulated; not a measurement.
{"material": "amorphous SiO₂/largely crystalline HfO₂ with an oxide layer of 50% Al and 50% Bi", "family": "dipole layers between amorphous silica and largely crystalline hafnia", "design": {"dopant": "Bi", "codopant": "Al", "share": 50}, "added_cations_1e14_per_cm2": {"Al": 3.63, "Bi": 3.63}, "method": "Learned potentials made this structure. NEP89 quenched the two films, and PET-MAD relaxed them, and then, with every mass set to 25 u, melted the middle of the stack at 5000 K, held it at 3200 K for 4.5 ps, cooled it to 1400 K in 9 ps and then to 100 K, and relaxed it. r²SCAN at 500 eV (PAW, Γ point, dipole correction) then relaxed it for up to 12 steps, towards 0.12 eV/Å. Atoms tagged 0 stayed where the potentials put them, and those tagged 2 moved as one body. The undoped stacks' and crystalline oxides' values were calculated beforehand in the DFT code, with the same PAW files. A threshold shift is the vacuum step of a blank, which is the same stack with a layer of HfO₂, less this stack's.", "check_against_measurements": "This method missed its check: for six elements, differences between mean shifts were 0.32 V off, where 0.25 was allowed and predicting no change gives 0.44. That supports a large change's direction, and not its size. The other quantities are unchecked. Measured with Al alone, in other stacks: +40 mV for each 10¹⁴/cm² (Suarez-Segovia et al., IEEE Electron Device Letters), and +0.12 V for 0.56 nm of its oxide (Zheng et al., IEEE Transactions on Electron Devices, 2022). No measured shift was compared for Bi.", "limits": "There is no silicon channel, gate metal or fixed charge, and the layer was put at the interface by hand. The potentials have no explicit long-range electrostatics. PET-MAD's energies favour large dipoles more than r²SCAN's do, so it probably exaggerates differences between layers. The slab's free faces can set its gap. The melt's height is fixed by an assumed volume for each oxide, which the added thickness mostly repeats.", "note": "This is one small glass. Its step scatters from glass to glass by 0.6 to 1.2 V, depending on the layer, so only the mean of many is a prediction. A state's shares are as the DFT code divides it among the atoms, and another division would give other shares.", "zero_of_the_shifts": "The blank only adds HfO₂ to HfO₂, which should shift nothing, yet its vacuum step lies 0.26 ± 0.05 V from that of the stack with no layer, for an unknown cause. So the zero of these shifts is unsure by about that much, and those from the blank were mostly more negative than the measured ones.", "threshold_shift_of_all_cells_V": {"mean": -0.333, "standard_error": 0.073, "cells": 126, "mean_from_the_stack_with_no_layer": -0.07}, "r2SCAN": {"vacuum_step_hafnia_less_silica_eV": -1.05, "slab_gap_eV": 3.623, "highest_filled_state_shares": {"O": 0.8, "Si": 0.01, "Hf": 0.04, "Bi": 0.15, "Al": 0.0}, "lowest_empty_state_shares": {"O": 0.44, "Si": 0.01, "Hf": 0.16, "Bi": 0.38, "Al": 0.0}, "threshold_shift_V": -0.542, "largest_force_left_eV_per_angstrom": 0.131, "dopants": {"Al": {"effective_coordination_number": 3.93, "oxygen_bond_angstrom": 1.757, "share_of_its_oxygens_on_Si": 0.13, "share_of_its_oxygens_on_Hf": 0.87}, "Bi": {"effective_coordination_number": 3.18, "oxygen_bond_angstrom": 2.151, "share_of_its_oxygens_on_Si": 0.31, "share_of_its_oxygens_on_Hf": 0.69}}, "Si_O_Si_bridges": 44, "oxygens_on_one_Si": 8, "O_O_bonds": 0}, "structure_from_the_learned_potentials": {"cell_angstrom": [10.5, 10.5, 29.0], "elements": "O O O Si O Si O Si O O O Si Si O Si O Si O O Si O O O Si Si O O O Si Si O Si O Si O Si O Si O Si O O Si O Si O O O O Si O O O O O O O O O O Si O Si O Si O O O O O Si O O O O O Hf O Hf Hf Hf Hf O O O O Hf O O Hf O O Hf O O Hf O O Hf O O O Hf O O O O Hf O Hf Hf O O O Hf O Hf O Hf O Hf O O Hf O O O O O O O O O O Hf Hf O Hf O Hf O O Hf O O O O O O Bi O Al O Bi Al O O Bi O Bi Al O O Al", "tags": "00010110010111000001011011011100011010101001101101001010110000110101000111112111221121212222221222112111212122122211121211122221211211212212211211111111111111111111", "positions_angstrom": [[5.747, 2.725, 7.595], [1.735, 3.892, 5.627], [0.318, 4.396, 7.773], [6.363, 2.977, 9.081], [6.294, 5.914, 7.455], [3.874, 4.563, 10.313], [2.769, 4.549, 9.141], [0.259, 4.372, 6.146], [9.318, 0.576, 5.365], [6.303, 5.3, 12.297], [5.131, 6.697, 5.36], [0.333, 7.755, 12.005], [1.169, 4.861, 9.08], [0.679, 1.667, 18.605], [8.843, 1.992, 6.025], [10.344, 5.91, 5.743], [7.461, 5.685, 8.557], [9.013, 8.357, 6.005], [1.593, 8.544, 7.729], [6.187, 9.3, 11.228], [6.5, 4.325, 5.404], [5.488, 9.025, 9.788], [0.286, 8.88, 13.241], [5.953, 2.95, 6.006], [1.449, 8.002, 9.283], [6.17, 7.832, 11.899], [3.918, 0.04, 8.592], [0.605, 4.189, 10.444], [9.769, 5.192, 13.268], [4.151, 8.939, 8.941], [9.634, 3.344, 5.535], [9.035, 6.769, 6.207], [1.346, 0.962, 8.397], [1.37, 3.734, 11.83], [3.006, 3.988, 11.604], [6.416, 5.857, 5.826], [0.368, 8.386, 10.483], [2.049, 9.017, 6.246], [7.028, 1.739, 9.898], [10.226, 0.905, 8.428], [7.134, 6.411, 9.947], [4.352, 7.884, 7.698], [3.193, 3.701, 6.355], [1.1, 6.454, 9.101], [6.061, 6.381, 11.189], [0.735, 9.336, 5.389], [2.907, 8.421, 9.854], [4.582, 5.996, 10.525], [9.304, 1.963, 7.594], [8.201, 0.867, 10.689], [8.743, 6.346, 7.78], [9.842, 10.011, 7.701], [8.709, 4.134, 12.711], [4.4, 3.028, 5.442], [7.672, 9.838, 10.804], [3.531, 5.275, 6.836], [5.074, 3.474, 9.986], [0.814, 4.63, 13.072], [7.236, 1.981, 5.69], [2.794, 10.474, 6.354], [9.833, 9.723, 6.101], [7.792, 6.409, 5.252], [1.792, 8.225, 13.829], [8.473, 1.389, 12.186], [3.943, 6.858, 6.462], [9.635, 0.925, 9.921], [7.516, 4.09, 8.874], [9.748, 6.588, 12.367], [2.828, 7.73, 5.649], [3.059, 2.506, 7.477], [2.815, 0.906, 7.707], [5.501, 10.354, 12.237], [2.248, 0.616, 16.312], [3.694, 1.428, 18.567], [5.203, 9.4, 15.664], [4.122, 9.0, 18.355], [0.528, 5.586, 23.318], [7.649, 2.025, 17.418], [8.582, 3.795, 16.132], [0.609, 3.987, 18.902], [2.279, 8.25, 22.213], [7.527, 5.586, 23.318], [1.072, 2.2, 12.184], [2.279, 10.455, 20.368], [7.528, 6.839, 21.734], [7.034, 9.163, 17.63], [9.277, 8.25, 22.216], [5.916, 3.138, 20.018], [7.526, 4.115, 21.93], [5.774, 2.999, 22.22], [0.526, 9.365, 21.93], [9.276, 4.438, 23.745], [7.529, 0.334, 23.324], [7.525, 1.588, 21.742], [9.547, 5.216, 14.891], [0.527, 0.333, 23.324], [5.782, 9.687, 23.746], [2.277, 4.436, 23.748], [4.927, 3.35, 15.201], [2.198, 3.314, 20.145], [7.53, 9.367, 21.927], [0.47, 9.081, 18.639], [7.902, 5.099, 19.924], [5.095, 3.917, 17.278], [5.772, 1.631, 23.696], [7.685, 4.838, 17.837], [2.275, 6.879, 23.686], [0.533, 7.275, 19.45], [5.777, 6.881, 23.688], [4.026, 5.586, 23.316], [3.948, 3.482, 19.036], [4.024, 4.113, 21.928], [9.275, 9.685, 23.748], [9.279, 1.629, 23.696], [0.414, 0.15, 19.798], [6.785, 4.248, 15.016], [3.703, 0.144, 15.156], [2.274, 1.626, 23.699], [7.468, 1.902, 19.404], [5.774, 4.44, 23.742], [4.122, 10.416, 19.785], [6.114, 5.882, 19.524], [3.637, 1.818, 14.038], [2.275, 2.996, 22.223], [0.527, 6.838, 21.733], [4.027, 6.839, 21.733], [2.28, 9.684, 23.743], [1.168, 5.886, 18.148], [9.28, 6.879, 23.69], [5.755, 8.406, 20.193], [2.332, 3.436, 17.588], [0.527, 1.586, 21.741], [3.498, 4.632, 15.027], [2.38, 7.741, 20.133], [9.275, 2.998, 22.222], [4.244, 7.109, 19.475], [4.024, 1.587, 21.741], [5.78, 8.25, 22.214], [8.97, 3.215, 20.021], [4.029, 0.333, 23.324], [4.032, 9.366, 21.93], [10.203, 3.746, 17.186], [7.527, 9.259, 19.552], [0.527, 4.113, 21.931], [2.809, 9.452, 13.858], [1.764, 7.362, 15.173], [3.599, 5.372, 19.072], [9.788, 5.575, 19.713], [1.845, 7.271, 12.459], [7.173, 0.497, 15.973], [6.164, 0.388, 19.68], [5.976, 5.365, 17.764], [5.839, 2.786, 13.223], [10.117, 1.201, 13.439], [2.148, 1.677, 17.636], [9.11, 8.124, 20.133], [8.859, 2.142, 14.972], [1.66, 5.29, 15.847], [5.329, 1.455, 15.905], [4.444, 1.694, 12.097], [5.392, 8.574, 17.139], [5.205, 6.879, 17.386], [8.796, 0.337, 19.67], [7.046, 4.075, 13.211]]}, "structure_after_r2SCAN": {"cell_angstrom": [10.5, 10.5, 29.0], "elements": "O O O Si O Si O Si O O O Si Si O Si O Si O O Si O O O Si Si O O O Si Si O Si O Si O Si O Si O Si O O Si O Si O O O O Si O O O O O O O O O O Si O Si O Si O O O O O Si O O O O O Hf O Hf Hf Hf Hf O O O O Hf O O Hf O O Hf O O Hf O O Hf O O O Hf O O O O Hf O Hf Hf O O O Hf O Hf O Hf O Hf O O Hf O O O O O O O O O O Hf Hf O Hf O Hf O O Hf O O O O O O Bi O Al O Bi Al O O Bi O Bi Al O O Al", "tags": "00010110010111000001011011011100011010101001101101001010110000110101000111112111221121212222221222112111212122122211121211122221211211212212211211111111111111111111", "positions_angstrom": [[5.747, 2.725, 7.595], [1.735, 3.892, 5.627], [0.318, 4.396, 7.773], [6.373, 2.979, 9.061], [6.294, 5.914, 7.455], [3.953, 4.62, 10.297], [2.839, 4.685, 9.132], [0.259, 4.372, 6.146], [9.318, 0.576, 5.365], [6.587, 5.276, 12.292], [5.131, 6.697, 5.36], [0.503, 7.606, 11.936], [1.214, 4.878, 9.05], [1.444, 1.108, 18.117], [8.843, 1.992, 6.025], [10.344, 5.91, 5.743], [7.461, 5.685, 8.557], [9.013, 8.357, 6.005], [1.593, 8.544, 7.729], [6.212, 9.26, 11.261], [6.5, 4.325, 5.404], [5.46, 9.027, 9.844], [0.685, 8.605, 13.242], [5.953, 2.95, 6.006], [1.452, 7.999, 9.276], [6.272, 7.81, 11.943], [3.918, 0.04, 8.592], [0.703, 4.087, 10.36], [9.94, 5.067, 13.113], [4.158, 8.937, 8.946], [9.634, 3.344, 5.535], [9.035, 6.769, 6.207], [1.346, 0.962, 8.397], [1.513, 3.631, 11.706], [3.133, 3.936, 11.542], [6.416, 5.857, 5.826], [0.404, 8.408, 10.492], [2.049, 9.017, 6.246], [6.996, 1.696, 9.831], [10.226, 0.905, 8.428], [7.18, 6.445, 9.93], [4.352, 7.884, 7.698], [3.193, 3.701, 6.355], [1.043, 6.463, 9.093], [6.196, 6.356, 11.239], [0.735, 9.336, 5.389], [2.913, 8.407, 9.838], [4.694, 6.004, 10.617], [9.304, 1.963, 7.594], [8.163, 0.856, 10.647], [8.743, 6.346, 7.78], [9.842, 10.011, 7.701], [8.963, 4.024, 12.407], [4.4, 3.028, 5.442], [7.668, 9.82, 10.778], [3.531, 5.275, 6.836], [5.11, 3.512, 9.94], [0.991, 4.514, 12.945], [7.236, 1.981, 5.69], [2.794, 10.474, 6.354], [9.833, 9.723, 6.101], [7.792, 6.409, 5.252], [2.214, 7.858, 13.555], [8.465, 1.402, 12.119], [3.943, 6.858, 6.462], [9.627, 0.902, 9.914], [7.516, 4.09, 8.874], [9.871, 6.501, 12.287], [2.828, 7.73, 5.649], [3.059, 2.506, 7.477], [2.815, 0.906, 7.707], [5.546, 10.298, 12.315], [3.14, -0.074, 15.976], [4.478, 0.936, 18.156], [5.908, 8.917, 15.21], [4.866, 8.49, 17.942], [1.289, 5.033, 22.86], [8.279, 1.495, 16.974], [9.143, 3.36, 15.78], [1.298, 3.408, 18.425], [3.04, 7.698, 21.755], [8.288, 5.034, 22.86], [1.362, 2.067, 11.994], [3.025, 9.926, 19.929], [8.289, 6.286, 21.276], [7.72, 8.744, 17.163], [10.038, 7.697, 21.758], [6.672, 2.606, 19.596], [8.286, 3.562, 21.472], [6.535, 2.446, 21.762], [1.287, 8.812, 21.472], [10.037, 3.886, 23.287], [8.29, -0.219, 22.866], [8.286, 1.035, 21.284], [9.747, 5.02, 14.717], [1.288, -0.22, 22.866], [6.543, 9.134, 23.287], [3.038, 3.884, 23.29], [5.379, 2.959, 14.944], [2.913, 2.784, 19.699], [8.291, 8.815, 21.469], [1.21, 8.533, 18.193], [8.623, 4.591, 19.53], [5.798, 3.387, 16.949], [6.533, 1.078, 23.238], [8.355, 4.336, 17.476], [3.036, 6.326, 23.228], [1.273, 6.726, 18.989], [6.538, 6.329, 23.23], [4.787, 5.034, 22.858], [4.67, 2.978, 18.676], [4.785, 3.56, 21.47], [10.036, 9.132, 23.29], [10.04, 1.076, 23.238], [1.166, -0.391, 19.329], [7.28, 3.719, 14.718], [4.426, -0.34, 14.585], [3.035, 1.074, 23.241], [8.211, 1.364, 18.962], [6.535, 3.888, 23.284], [4.872, 9.919, 19.354], [6.792, 5.32, 19.162], [3.934, 1.584, 13.898], [3.036, 2.443, 21.765], [1.288, 6.285, 21.275], [4.788, 6.286, 21.275], [3.04, 9.132, 23.285], [1.887, 5.349, 17.667], [10.04, 6.327, 23.232], [6.544, 7.84, 19.735], [3.071, 2.876, 17.122], [1.288, 1.034, 21.283], [4.158, 4.467, 14.792], [3.11, 7.2, 19.686], [10.036, 2.446, 21.764], [4.974, 6.59, 19.04], [4.785, 1.035, 21.283], [6.541, 7.698, 21.756], [9.721, 2.672, 19.567], [4.79, -0.219, 22.865], [4.793, 8.814, 21.472], [10.829, 3.247, 16.755], [8.273, 8.733, 19.093], [1.288, 3.56, 21.473], [3.334, 8.976, 13.422], [2.29, 6.961, 14.864], [4.317, 4.874, 18.574], [10.524, 5.022, 19.271], [2.006, 6.971, 12.14], [7.8, -0.034, 15.518], [6.925, -0.148, 19.297], [6.651, 4.853, 17.405], [5.973, 2.732, 12.814], [10.361, 0.853, 12.934], [2.947, 1.114, 17.183], [9.842, 7.575, 19.666], [9.612, 1.78, 14.605], [2.226, 4.888, 15.444], [6.003, 0.981, 15.32], [4.464, 1.648, 11.898], [6.09, 8.085, 16.695], [5.996, 6.393, 16.977], [9.548, -0.194, 19.201], [7.319, 3.865, 12.926]]}, "run_times": ["melt and quench of 2 cells with the learned potential PET-MAD, 64 runs (164 atoms): 3,528 to 5,524 s each on 4 vCPUs (AMD EPYC).", "r²SCAN relaxation, 128 runs (164 atoms): 132 to 892 s each on 16 vCPUs (AMD EPYC, Intel Xeon).", "HSE06 single point, 4 runs (164 atoms): 434 to 742 s each on 16 vCPUs (AMD EPYC, Intel Xeon)."]}